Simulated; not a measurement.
{"step": "Ru(acac)* → Ru(CH3C(O)CC(CH3)O)* + H*", "abbreviations": {"acac": "acetylacetonate, C5H7O2"}, "face": "CsCl-type RuSi(110)", "about": "Part of a network of reactions for the thermal atomic layer deposition of RuSi on itself. The slab was cut from the crystal at rev-vdW-DF2's lattice (a = 2.931 Å), and is 6.3 Å thick, with its lowest 50% of atoms held and Ru and Si outermost. In rev-vdW-DF2 it had the lowest surface energy of 8 endings of 5 low-index faces that aren't polar, each in its smallest cell, at chemical potentials midway between those of the film's equilibria with its two neighbouring solids. In rev-vdW-DF2's tests of this slab with Cl, CO and an adatom, a finer k-mesh than the energies' moved an energy of adsorption by up to 0.03 eV (1.5%), a wider cell (where the site was the same) by 0.02 eV (1.1%), and more held layers by 0.04 eV (2.2%), where the percentages are of those energies' mean size. The film is taken to be this form of the crystal, though it may grow in another, or be amorphous.", "method": "Plane-wave PAW DFT in our DFT code. rev-vdW-DF2 made the structures and vibrations, from starts that learned potentials proposed, and r²SCAN+rVV10, optB88-vdW and RPBE are single points on those structures. optB88-vdW is close kin to rev-vdW-DF2, so their agreement shows little, and RPBE has no dispersion, so it binds large fragments too weakly. A star marks what is adsorbed. Each fragment is alone in its cell on a clean face, where a film that grows is crowded and rough. Energies are electronic, with no zero-point energy unless they say so. The slab is Ru32Si32, with its lowest 32 atoms held, in a cell of 0.97 nm² by 25 Å, with a dipole correction. Its k-mesh is 2×2 shifted for structures and 3×3 for energies, which are extrapolated from a Gaussian smearing of 0.2 eV. Each energy had a search for lower electronic states. rev-vdW-DF2's also tested for a magnet, and the other methods have spin only where it found one. Wavenumbers are with the slab held still, so by the reduced mass the stretch of a bond to one of its atoms is too low, by up to about half where that atom is much the lighter. Reactants and products are each at their lowest found, and apart, from runs that aren't among those timed here. Atoms count as bonded within 1.22 times the sum of their covalent radii plus 0.1 Å, and hollows of different stacking aren't told apart.", "search": "The learned potential PET-MAD began 18 scans and 40 guesses with the bonds half made, and refined the lowest, which it also tried at 24 other places. Another learned potential climbed from 32 copies of the lowest tops. DFT tried 2 of the lowest paths, and a lower one may exist. Moves between sites and conformers are taken to be faster than the step. One calculator jumped between all these structures, which is the likely cause of any warning on its trajectory's energy.", "known_errors": ["Against 15 barriers of small molecules on Ru, Rh, Ir and NiAl, derived from measurements (three are those of functionals that match molecular beams, one of them RPBE), the mean absolute error was 0.41 eV (46% of the mean size) in rev-vdW-DF2, 0.50 (55%) in r²SCAN+rVV10, 0.35 (39%) in optB88-vdW and 0.16 (18%) in RPBE. On average rev-vdW-DF2 put the 7 from the gas 0.56 eV (77%) too low, the 5 splittings on the surface 0.29 eV (31%) too low and the 3 recombinations 0.28 eV (22%) too high. In rev-vdW-DF2, 29 differences between them of over 0.2 eV (0.87 on average) were 58% off, and 86% had the right sign. So rev-vdW-DF2 missed our pass mark (0.2 eV and 25%, with differences under 50% off and 85% right in sign). RPBE met it. Trends between faces are barely tested. No measured case had a halogen, a precursor or a large ligand, or was on Mo or a silicide.", "In all 26 whole reactions that were checked against tabulated enthalpies (of metal halides, carbonyls and RuO₄), all four methods put the way from the gaseous precursor to the film too far uphill, by a mean 1.6 to 1.9 eV a molecule (47% to 57% of the mean size). Their spread doesn't show this error, and how it's shared among the steps is unknown.", "A random 162 steps were searched again on PET-MAD alone, about three times as hard and from another seed. In rev-vdW-DF2 its top was over 0.1 eV lower (about 14% of a typical barrier) in 24, and that much higher in 11. Only 10 of the lower ones were converged saddles that lead to the products, and those were at most 0.5 eV lower.", "As a test of the program alone, VASP made r²SCAN+rVV10 single points on the same structures for 1099 steps of smaller fragments without spin. Its barriers differed from our DFT code's by a mean 0.004 eV (0.6% of their mean size), and by at most 0.03."], "outcome": "The top is a saddle that was converged on DFT's forces, with a negative curvature along its mode. DFT relaxations from its two sides gave the structures before and after it. Those could stop at 0.05 eV/Å, so either may be a shelf and no true minimum.", "top_above_the_reactants_eV": {"rev-vdW-DF2": 0.99, "r²SCAN+rVV10": 1.11, "optB88-vdW": 1.03, "RPBE": 1.64, "range": "0.65 eV, 55% of their mean size (0.12 eV without RPBE)"}, "reaction_energy_eV": {"rev-vdW-DF2": 0.1, "r²SCAN+rVV10": 0.12, "optB88-vdW": 0.28, "RPBE": 0.83, "range": "0.73 eV, 220% of their mean size (0.18 eV without RPBE)", "signs": "agree"}, "rates": {"about": "By transition-state theory, at kT/h over the highest in free energy of the top and the two sides, with no tunnelling, diffusion or count of equivalent paths. Where two fragments meet, a constant is per site, and is to be multiplied by both coverages. The adsorbate's atoms vibrate harmonically on a rigid slab, with imaginary modes and those under 50 cm⁻¹ raised to that, which understates the entropy of what is loosely bound.", "°C": [200, 300, 400], "forward": {"rev-vdW-DF2_zero_point_change_to_the_top_eV": -0.19, "rev-vdW-DF2_prefactor_over_the_top_at_300_°C_per_s": "7.2e+11", "log10_rate_constant_per_s": {"rev-vdW-DF2": [3.3, 4.8, 5.9], "r²SCAN+rVV10": [2.1, 3.8, 5.1], "optB88-vdW": [2.8, 4.4, 5.6], "RPBE": [-3.6, -0.9, 1.1], "range": [6.9, 5.7, 4.8], "range_without_RPBE": [1.2, 1.0, 0.8]}}, "backward": {"rev-vdW-DF2_zero_point_change_to_the_top_eV": -0.02, "rev-vdW-DF2_prefactor_over_the_top_at_300_°C_per_s": "7.7e+12", "log10_rate_constant_per_s": {"rev-vdW-DF2": [3.5, 5.2, 6.3], "r²SCAN+rVV10": [2.5, 4.3, 5.6], "optB88-vdW": [5.0, 6.4, 7.4], "RPBE": [4.4, 5.9, 6.9], "range": [2.5, 2.1, 1.8], "range_without_RPBE": [2.5, 2.1, 1.8]}}}, "in_rev-vdW-DF2": {"apart": {"Ru(acac)*": "Ru to 2 Ru and 2 Si", "Ru(CH3C(O)CC(CH3)O)*": "Ru to 2 Ru and 2 Si; C to 1 Ru; O to 1 Ru", "H*": "H to 1 Ru"}, "along_the_path": {"before": {"eV_against_the_top_on_the_structures_mesh": -0.6, "parting_C8–H9_Å": 1.1, "bonded": "Ru to 2 Ru and 2 Si; O to 1 Si"}, "top": {"eV_against_the_top_on_the_structures_mesh": 0.0, "parting_C8–H9_Å": 1.56, "bonded": "Ru to 2 Ru and 2 Si; C to 1 Ru; H to 1 Ru; O to 1 Si"}, "after": {"eV_against_the_top_on_the_structures_mesh": -0.22, "parting_C8–H9_Å": 2.56, "bonded": "Ru to 2 Ru and 2 Si; C to 1 Ru; O to 1 Si"}}, "at_the_top": {"bonds_to_the_slab_Å": {"Ru1–Si(s)": [2.25, 2.32], "Ru1–Ru(s)": [2.61, 2.82], "C8–Ru(s)": [2.22], "H9–Ru(s)": [1.91], "O15–Si(s)": [1.76]}, "own_bonds_Å": {"C2–C6": 1.5, "Ru1–O7": 2.07, "C6–O7": 1.27, "C6–C8": 1.44, "Ru1–H9": 1.78, "C8–C10": 1.38, "C10–C11": 1.5, "C10–O15": 1.33}, "bader_charge_e": -1.34, "bader_charges_e": {"Ru1": -0.32, "C2": 0.01, "C6": 0.78, "O7": -1.08, "C8": -0.22, "C10": 0.61, "C11": 0.03, "O15": -1.32}, "work_function_eV": {"clean": 5.14, "with_it": 4.11}, "d_band_centre_of_the_bonded_atoms_when_clean_eV": -1.33, "largest_move_of_a_slab_atom_Å": 0.4, "wavenumbers_cm-1": "679i 46 78 97 124 136 142 165 169 182 185 248 255 286 314 415 525 529 567 602 633 808 856 960 982 999 1008 1023 1100 1256 1282 1335 1353 1397 1406 1419 1427 1452 1497 2902 2940 2994 2995 3059 3066", "structure_Å": "Ru1 0.00 0.00 1.53; C2 -1.11 3.49 3.74; H3 -2.11 3.90 3.95; H4 -0.52 3.40 4.66; H5 -0.59 4.20 3.08; C6 -1.16 2.18 3.01; O7 -0.09 1.50 2.96; C8 -2.31 1.75 2.25; H9 -1.73 0.40 1.73; C10 -3.56 1.65 2.85; C11 -3.88 1.85 4.30; H12 -4.43 0.97 4.66; H13 -4.55 2.71 4.41; H14 -2.99 1.99 4.92; O15 -4.61 1.25 2.14; Si(s) 0.76 1.41 -0.05; Si(s) -1.14 -1.32 0.01; Ru(s) -2.03 1.33 0.09; Ru(s) 1.56 -1.24 -0.16; Si(s) -4.49 1.16 0.39"}}, "run_times": ["a search for a fragment's poses with the learned potential PET-MAD (79 atoms): 1,062 s on 16 vCPUs (Intel Xeon).", "a search for a step's saddles with the learned potential PET-MAD (79 atoms): 628 s on 16 vCPUs (AMD EPYC).", "rev-vdW-DF2 search for a saddle and its ends in our DFT code, with the learned potential PET-MAD choosing the steps, 2 runs (79 atoms): 430 to 766 s each on 16 vCPUs (AMD EPYC).", "rev-vdW-DF2 relaxation of a slab in our DFT code (64 atoms): 22 s on 16 vCPUs (AMD EPYC).", "rev-vdW-DF2 single point on a slab in our DFT code, with a search for lower electronic states, 3 runs (64 to 79 atoms): 13 to 233 s each on 16 vCPUs (AMD EPYC).", "r²SCAN+rVV10 single point on a slab in our DFT code, with a search for lower electronic states, 2 runs (64 to 79 atoms): 79 to 109 s each on 16 vCPUs (AMD EPYC).", "optB88-vdW single point on a slab in our DFT code, with a search for lower electronic states, 2 runs (64 to 79 atoms): 22 to 35 s each on 16 vCPUs (AMD EPYC).", "RPBE single point on a slab in our DFT code, with a search for lower electronic states, 2 runs (64 to 79 atoms): 19 to 31 s each on 16 vCPUs (AMD EPYC).", "searches for saddles and their ends with a learned potential, and not DFT (79 atoms): 29 s on one shared H100.", "rev-vdW-DF2 force constants of an adsorbate by finite differences in our DFT code, 3 runs (79 atoms): 312 to 433 s each on 16 vCPUs (AMD EPYC, Intel Xeon)."]}